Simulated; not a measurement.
{"formula": "CsTi3Bi5", "space_group": "P6/mmm", "property": "the elastic constants, and the bulk, shear and Young's moduli", "method": {"name": "small strains, starting from the crystal as relaxed in revPBE+D3", "program": "our DFT code", "run_in": "revPBE+D3", "as_run": ["Our DFT code strained the relaxed crystal, in revPBE+D3."], "by_quantity": ["bulk modulus: revPBE+D3, Hill's mean"], "in_general": "The cell is strained slightly along each independent direction, its atoms are relaxed, and the elastic constants are read from the stresses, in the ground state's own method and magnetic order. The moduli are Hill's means for a dense polycrystal at 0 K. They say how a perfect crystal gives at first, and nothing of when it yields or breaks. Our DFT code, VASP or ABINIT gives the forces and stresses, and our own scripts fit the constants to them. Outside our DFT code they also relax the atoms, and they correct VASP's stress for its cutoff."}, "notes": ["Our DFT code strained the relaxed crystal, in revPBE+D3."], "caution": "Some of these results are doubtful; see the notes after them.", "values": {"bulk_modulus_in_GPa": 36, "shear_modulus_in_GPa": 21, "Young's_modulus_in_GPa": 53}, "structure": {"cell": {"a": 5.729, "c": 9.034}, "sites": [["Cs", "1a", 0, 0, 0], ["Ti", "3g", 0.5, 0, 0.5], ["Bi", "1b", 0, 0, 0.5], ["Bi", "4h", "1/3", "2/3", 0.2305]], "relaxed_in": "revPBE+D3", "starting_structure": "a calculated one from the Open Quantum Materials Database"}, "notes_on_the_results": {"notes": ["Elastic constants in GPa (atoms relaxed under strains of about 2%, x along a and y in the plane of a and b): C₁₁ = 97.5, C₁₂ = 41.3, C₁₃ = 16.8, C₃₃ = 34.5, C₄₄ = 15.9.", "A polycrystal, by Hill's mean: bulk modulus 36.1 GPa, shear modulus 20.9 GPa, Young's modulus 52.6 GPa, Poisson's ratio 0.26. The crystal is so anisotropic that the mean is only a rough guide, since Reuss's and Voigt's bounds put the bulk modulus between 30.1 and 42.2 GPa."]}, "run_times": {"this_calculation": ["Our DFT code, revPBE+D3 relaxation in a fixed cell for the elastic constants, 4 runs (9 atoms, 1,152 k-points): from 36 s (3 steps) to 2.2 min (4 steps) on 16 vCPUs, summing to 4.5 min."]}}